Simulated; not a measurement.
{"formula": "Na2RuO3", "space_group": "C2/c", "property": "magnetocrystalline anisotropy and orbital moments", "method": {"name": "r²SCAN with spin–orbit coupling, in the projected form, by second variation, and then self-consistently, without the spins' canting", "program": "dft", "known_error": "Our tests hardly cover such a crystal, and so don't give its error. r²SCAN has no unique form for spins that can tilt. On 60 random magnets with small cells, in the DFT code but with older PAW data and coarser k-meshes, the spin–orbit part in its multicollinear form, which we trust less, differed from the projected form's by a median of 21%, and had the other sign for 6."}, "notes": ["These values belong to the calculated collinear order, which may well not be the real one, and another order would have others.", "With 4d and 5d ions we have set three insulators against measurements, whose sizes are uncertain by a factor of two or three. For SrRu₂O₆ and NaOsO₃ r²SCAN gave the measured easy axis, but a smaller size, by up to about five times, or fifteen with canting left out. For (NH₄)₂ReF₆, with rubidium standing in for its ammonium, it gave about twice the size that a powder's susceptibility suggests, and the other sign.", "The anisotropy is for 0 K, and includes the dipolar energy. We haven't tested the orbital moments against measurements.", "The remaining notes are on the crystal's structure and ground state.", "r²SCAN can choose the wrong magnetic order, or give one to a crystal that really has none."], "caution": "Some of these results are doubtful; see the notes after them.", "structure": {"cell": {"a": 5.424, "b": 9.311, "c": 10.711, "beta": 99.79}, "sites": [["Na", "4c", 0.25, 0.25, 0], ["Na", "4e", 0, 0.5854, 0.25], ["Na", "8f", 0.2386, 0.4201, 0.5012], ["Ru", "4e", 0, 0.2525, 0.25], ["Ru", "4e", 0, 0.9173, 0.25], ["O", "8f", 0.0979, 0.0852, 0.1473], ["O", "8f", 0.1438, 0.4004, 0.146], ["O", "8f", 0.1446, 0.2295, 0.6466]], "relaxed_in": "r²SCAN", "starting_structure": "a measured one from the Crystallography Open Database"}, "values": {"anisotropy_constant_MJ_per_m3": 0.79, "anisotropy_energy_meV_per_magnetic_atom": 0.33, "easy_axis": "[1 −0.27 0.06]", "hard_axis": "[0.72 1 −0.82]", "direction_is_clear_of_the_known_error": null, "orbital_moments_μB": {"spins along [1 −0.27 0.06]": {"Ru1": 0.059, "Ru2": 0.058, "O1": 0.008, "O2": 0.009, "O3": 0.009}, "spins along [0.83 0.89 1]": {"Ru1": 0.033, "Ru2": 0.031, "O1": 0.01, "O2": 0.009, "O3": 0.009}}}, "ground_state": {"method": "r²SCAN", "program": "dft", "energy_above_hull_meV_per_atom": 0, "magnetic_order": "antiferromagnetic"}, "notes_on_the_results": {"notes": ["In the calculated order, spins are opposed in 1/3 of the Ru1–Ru2 pairs at 3.12 Å. An element's sites are numbered as they come in the structure. The real crystal's pattern can be another.", "These values may be far off, even in sign, since it is an insulator whose Ru has 3 of one spin's d orbitals, and 1 of the other's, over 80% full. If its 4d or 5d ion has four d electrons, as its orbitals' occupations suggest, spin–orbit coupling may really cancel the moment.", "Spin–orbit coupling is added to the collinear state by second variation, and then self-consistently. In r²SCAN the spin moments within atomic spheres are Ru1 ±1.12; Ru2 ±1.11; O1 ±0.16; O2 ±0.15 and 0.00; O3 ±0.16 and 0.00 μB. Without spin–orbit coupling, and on a rough k-mesh, the gap is about 0.7 eV. With the coupling, the narrowest in the self-consistent runs is 0.68 eV.", "The easiest direction comes out as [1 −0.27 0.06]. Spins along [0.83 0.89 1] cost 0.33 meV per magnetic atom more, and along [0.72 1 −0.82], the hardest, 5.01. The barrier between the first two is K = 0.79 MJ/m³. In our tests on insulators semilocal functionals have missed by as much as this K, so which direction is easiest is in some doubt. The order has less symmetry than the crystal, and this is for the domain whose spins are reversed by the shortest step along [1 −1 0] and kept by that along [110].", "In meV per magnetic atom, the energy along [0.83 0.89 1] less that along [1 −0.27 0.06] is made of +0.347 from spin–orbit coupling in second variation, +0.001 from making it self-consistent and −0.018 from the dipolar fields between the atoms (without a sample's shape). Half the change in each element's spin–orbit energy is Na −0.001, Ru +0.375, O +0.003. That splits what two elements cause together equally between them, and would add up to the first part if second order were exact.", "Orbital moments are means over a site's atoms, projected on orthogonalised (Löwdin) atomic orbitals, in second variation, and positive where parallel to the atom's spin.", "The dipolar part is summed over the spin density of the run without spin–orbit coupling. It leaves out each atom's field on itself, taking an atom to be all the points that lie nearest to it.", "In its projected form, r²SCAN sees the spin density only along the direction that is being tested, so a tilt of the spins away from that direction has no exchange field. Symmetry lets the spins cant when they lie along some of these directions. The projected form leaves out the energy of that canting, which can exceed the whole anisotropy, and reverse its sign. Second variation in the multicollinear form, which includes canting but can also give an ion a false anisotropy, above all one of spin ½, would make the whole energy along [0.83 0.89 1] less that along [1 −0.27 0.06] −0.206 meV per magnetic atom, in place of +0.330, and [1 0.41 0.63] the easiest direction.", "The finest k-mesh has 288 points, with a smearing of 0.05 eV. The directions are compared by their free energies at that smearing. The PAW data and the cutoff, of 594 eV, are the defaults of the DFT code.", "The remaining notes are on the crystal's structure and ground state.", "In its magnetic order, a distortion strains the crystal by up to 0.8% and shifts atoms by up to 0.05 Å, which is averaged out in the structure that is given.", "Without a U, the gap in r²SCAN of a compound with moments on an open d shell can be several times too narrow.", "The ground state leaves out spin–orbit coupling, which is strong on Ru, and can change or remove the moments, and with them the order and any gap."]}, "run_times": {"this_property": ["r²SCAN single point (48 atoms, 36 k-points, spin-polarised): 65 s on 60 vCPUs (Intel Xeon).", "NumPy and SciPy, dipolar sum over the spin density: 32 s on 60 vCPUs (Intel Xeon).", "r²SCAN single point with force-theorem magnetic anisotropy, continued from the converged state, 2 runs (48 atoms, 36 k-points, spin-polarised): 96 s and 10 min (288-point k-mesh for the non-self-consistent bands) on 60 vCPUs (Intel Xeon).", "r²SCAN+SOC single point, 6 runs (48 atoms, 288 k-points, non-collinear): 11 to 18 min each on 60 vCPUs (Intel Xeon), summing to 75 min.", "r²SCAN single point with force-theorem magnetic anisotropy (48 atoms, 36 k-points, 288-point k-mesh for the non-self-consistent bands, spin-polarised): 7.3 min on 60 vCPUs (Intel Xeon).", "Together these used 96 vCPU-hours."]}}